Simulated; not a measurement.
{"formula": "K2ThSeS2", "space_group": "C2/m", "property": "point defect", "of": {"defect": "F on Se's site"}, "method": {"name": "r²SCAN+rVV10 supercell at one k-point, searched from several starting structures in PBEsol, corrected for its size, and set against HSE06's band edges", "program": "VASP 6.6.1, with our DFT code for the band edges and the permittivity, and pydefect 0.10.1 for the correction"}, "notes": ["Charges from +1 to −1 were calculated, in a supercell of 48 atoms whose images lie 11.7 Å apart. There, at one mean-value k-point, away from Γ, VASP relaxed ten defect structures with PBEsol, and then, with r²SCAN+rVV10, the best at each charge that the defect held. A relaxation stops, often at its first step in the second functional, once it is predicted to gain under 4 meV more in the first or 8 meV in the second, and that gain is counted. One that runs out of steps may have up to 50 meV left. The size correction (after Kumagai and Oba) uses a static permittivity of 7.9 to 12.6 by axis.", "The remaining notes are on the crystal's structure and ground state.", "The gap in r²SCAN+rVV10 is typically 20 to 30% too narrow, by our tests."], "caution": "Some of these results are doubtful; see the notes after them.", "structure": {"cell": {"a": 7.461, "b": 12.997, "c": 7.827, "beta": 109.2}, "sites": [["K", "2a", 0, 0, 0], ["K", "2d", 0, 0.5, 0.5], ["K", "4g", 0, 0.3378, 0], ["Th", "4h", 0, 0.1721, 0.5], ["Se", "4i", 0.2124, 0, 0.7196], ["S", "8j", 0.2424, 0.1845, 0.291]], "relaxed_in": "r²SCAN+rVV10", "starting_structure": "a calculated one, made by putting other elements into a structure from the Materials Project or the Crystallography Open Database and relaxing it with the learned potential PET-OMat"}, "values": {"host_band_gap_eV": 3.66, "stable_charges": [1, 0], "further_charges_may_be_stable": true, "transition_levels": [{"charges": "+1/0", "above_valence_band_eV": null, "below_conduction_band_eV": null}], "formation_energy_with_fermi_level_at_valence_band_top_eV": {"+1": -1.96, "0": null}, "formation_energy_with_fermi_level_in_mid_gap_eV": -0.12, "growth_for_these_energies": {"favours_the_defect": "most", "chemical_potentials_from_elements_at_0_K_eV": {"F": -5.71, "Se": -3.33}, "in_equilibrium_with": ["the phases into which the crystal would decompose, in its place", "solid K₂ThS₃ from Alexandria", "solid K₂ThSe₃ from Alexandria", "solid ThS from the Materials Project", "solid K₃SeF from Alexandria", "solid K₂ThF₆ from the Materials Project"]}, "unpaired_electrons": {"+1": 0, "0": 1}}, "ground_state": {"method": "r²SCAN+rVV10", "program": "our DFT code", "energy_above_hull_meV_per_atom": 6, "magnetic_order": "none"}, "notes_on_the_results": {"notes": ["Aligned by the mean electrostatic potential, HSE06's valence-band top lies 0.32 eV below r²SCAN+rVV10's, and its conduction-band bottom 0.20 eV above r²SCAN+rVV10's, whose gap is 3.15 eV with the supercell's settings. These values leave out spin–orbit coupling, which narrows the ground state's gap by 0.06 eV. Unless it is said below, a deep level stays put while those edges move, so its depth changes by that edge's shift.", "It isn't known whether the defect can turn negative.", "At a charge of +1, it has 2 Th at 2.51 Å and 2 K at 3.12 to 3.18 Å, where Se had 2 Th at 2.95 Å and 4 K at 3.10 to 3.28 Å (of which 2 K are now 3.93 Å away), and lies 0.7 Å off the site. At a charge of 0 the defect has the localised electron. 50% of its orbital is on one Th, with 9% on another Th and 13% in all on two K, up to 4.4 Å away. The first Th's bond to F, of 2.51 Å, lengthens by 0.10 Å, its 4 bonds to S, of 2.74 to 2.79 Å, lengthen by between 0.03 and 0.06 Å, and its bond to Se, of 2.93 Å, lengthens by 0.07 Å.", "These energies put the crystal 6 meV per atom above its competing phases of other formulas, which is within the functional's error, so it is taken as level with them, which narrows the chemical potentials' range or fixes them.", "The following capture's numbers are only for information, and aren't settled, since the energy of one of its two charges isn't. At a charge of 0 the defect can capture a hole from the valence-band top, which frees 3.23 eV. The atoms then move, by 3.1 amu^½ Å in mass-weighted distance, and give 0.53 eV to phonons, so the emission peaks at 2.70 eV. Of that relaxation, 0.22 eV is the correction for the cell's size, mostly for the ions' polarisation beyond it. The motion and its forces are only those within the cell. By the forces that set off that motion, the phonons' mean energy is 28 meV, and so the Huang–Rhys factor is 19. That makes the band 0.29 eV wide at half its height in the cold, and 0.41 eV at 300 K. The two states' parabolas cross 3.5 eV up, which is the classical barrier to capture without light. Any error in HSE06's gap passes into these energies.", "Much of the conduction-band bottom lies on Th, whose 5f levels r²SCAN+rVV10 misplaces, so the defect's levels are less sure than usual. At a charge of −1 the extra electrons spread widely from each of the search's usual starting structures that settled in PBEsol, whose conduction band lies too low. So four distorted starting structures were relaxed again at a k-point where that band lies 0.27 eV higher. None gave a settled structure with those electrons localised in the gap. A DX centre isn't ruled out.", "At a charge of 0 the electron is loosely trapped. In our tests such ones came out up to 1.1 eV deeper than in HSE06, so that charge's energy and levels aren't settled.", "These numbers aren't settled, and are only for information. With the Fermi level at the valence-band top, the formation energy came out at 1.27 eV at a charge of 0. A localised carrier's energy is from an orbital of the distorted cell without it, and moves with its band edge from r²SCAN to HSE06. Counted from the valence-band top, the runs put the level (+1/0) at 3.23 eV.", "F₂ is taken as no richer than at 1000 K and 1 bar, and all else is at 0 K. With the Fermi level less than 1.96 eV above the valence-band top its energy is below zero, so it would form until it had pushed the Fermi level back.", "Only the nearest neighbours are listed, so longer bonds may be left out. HSE06 often makes so wide a gap too narrow, by a few tenths of an eV or, in the widest, by over 2 eV, so levels may lie further from one edge or both than is given, and one just inside the true gap may be missed. The edges' error also passes into the formation energies of charged states, and of those with a shallow or localised carrier."], "on_the_method": {"known_error": "Twenty donors' levels were 0.15 eV from measured ones on average, but the seven deeper than 0.1 eV were 0.4 off and the worst 1.4; formation energies were 0.5 eV off for Schottky and Frenkel pairs, nearly all in halides, and a like calculation of neutral oxygen vacancies was 0.8 eV off."}}, "run_times": {"this_property": ["Our DFT code, r²SCAN single point, 2 runs (12 atoms): 9 s (3×3×3 k-mesh) and 28 s (108 k-points) on 4 vCPUs (Intel Xeon).", "Our DFT code, r²SCAN single point with band energies (12 atoms, 3×3×3 k-mesh, bands at 69 k-points): 14 s on 16 vCPUs (Intel Xeon).", "Our DFT code, r²SCAN single point with band energies, 2 runs (12 atoms): 16 s (3×3×3 k-mesh, bands at 10 k-points) and 23 s (4×4×4 k-mesh, bands at 4 k-points) on 4 vCPUs (Intel Xeon).", "Our DFT code, HSE06 single point with band energies (12 atoms, 20 k-points, bands at 1 k-point): 59 s on 16 vCPUs (Intel Xeon).", "Our DFT code, r²SCAN DFPT Γ-point phonons, permittivity and Born charges with their ground state (12 atoms, 3×3×3 k-mesh, further k-points of its own for the field's response): 19 s on 16 vCPUs (AMD EPYC).", "pydefect, finite-size charge corrections, 13 runs: 2 to 4 s each on 4 vCPUs, summing to 35 s.", "Its runs, timed or not, include those on the perfect crystal, and any on an element, but not those behind its hull of competing phases."]}}